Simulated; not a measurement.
{"formula": "Pd5PbP", "space_group": "P4/mmm", "property": "orbital make-up of the electronic states", "method": {"name": "r²SCAN, with Löwdin's projections of the states", "program": "our DFT code", "known_error": "In our tests on 61 crystals, our DFT code and VASP agreed within 0.05 eV on a centre and 1 point on a share nine times in ten, but another choice of orbitals often changes a share by 10 to 60% of itself, and typically moves a centre by 0.1 eV, or by 0.3 for an early metal's d and 0.7 for a metal's p."}, "notes": ["Our DFT code projects the states on free atoms' orbitals, made orthogonal by Löwdin's method, and our own script averages over energy, so counts and shares are approximate.", "A shell's centre is the mean energy of the middle 80% of its filled states, over all its element's atoms, and its marks are the means around their 10% and 90% points. Its count includes its share of the bonds, so a formally empty shell has one too.", "Energies are from the Fermi level, and states are counted down to −12 eV, or −17 for Pb 6s, Pb 6p and P 3p. A shell may have gaps between its marks, so its centre is a mean and needn't be a level. Weight in a distant band can pull a mark far out, and the centre too.", "Densities of states are of both spins, and are converged to about 5%, except beside narrow peaks and in dips. Those at the Fermi level are averaged over about 0.1 eV, so beside a steep edge they take in its tail.", "The rest of the states lies in shells that aren't named, such as most elements' outer s, or in no orbital, as between the atoms. Most metals' empty p shells aren't projected on, so their neighbours' counts and shares take in part of that weight.", "These states are calculated without spin–orbit coupling, which would split Pb 6p."], "structure": {"cell": {"a": 3.974, "c": 7.144}, "sites": [["Pd", "1a", 0, 0, 0], ["Pd", "4i", 0, 0.5, 0.3054], ["Pb", "1c", 0.5, 0.5, 0], ["P", "1b", 0, 0, 0.5]], "relaxed_in": "r²SCAN", "starting_structure": "a calculated one, made by putting other elements into a structure from the Materials Project or the Crystallography Open Database and relaxing it with the learned potential PET-OMat"}, "values": {"filled_shells": {"Pd 4d": {"electrons_per_atom": 9.3, "centre_eV": -3.39, "lower_mark_eV": -5.5, "upper_mark_eV": -1.7}, "Pb 6s": {"electrons_per_atom": 1.6, "centre_eV": -9.23, "lower_mark_eV": -10.7, "upper_mark_eV": -2.0}, "Pb 6p": {"electrons_per_atom": 2.5, "centre_eV": -4.09, "lower_mark_eV": -6.0, "upper_mark_eV": -0.9}, "P 3p": {"electrons_per_atom": 3.5, "centre_eV": -5.57, "lower_mark_eV": -7.0, "upper_mark_eV": -1.4}}, "states_at_the_fermi_level_per_eV_per_atom": 0.37, "mean_states_per_eV_per_atom_in_ranges_from_the_fermi_level": {"−1.5 to 0 eV": 0.4, "−0.3 to 0 eV": 0.3, "0 to 0.3 eV": 0.51, "0 to 1.5 eV": 0.43}, "shares_at_the_fermi_level_percent": {"Pd 4d": 50, "Pb 6p": 19, "P 3p": 13, "Pb 6s": 2, "the rest": 15}, "states_at_the_fermi_level_per_eV_per_atom_of_its_element": {"Pd 4d": 0.26, "Pb 6s": 0.061, "Pb 6p": 0.49, "P 3p": 0.35}}, "ground_state": {"method": "r²SCAN", "program": "our DFT code", "energy_above_hull_meV_per_atom": 0, "magnetic_order": "none"}, "notes_on_the_results": {"notes": ["Within 1.5 eV of the Fermi level the density of states, per eV and atom and averaged over about 0.1 eV, is highest (1.01) at the lower end of that range. Within 1.5 eV of the Fermi level it is lowest (0.11) at −0.70 eV."]}, "run_times": {"this_property": ["Our DFT code, r²SCAN single point with density of states (7 atoms, 405 k-points, 2,601-point k-mesh for the density of states): 76 s on 4 vCPUs (Intel Xeon)."]}}